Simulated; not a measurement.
{"series": "Al on Si's site in different crystals", "what_changes": "the host, in order of its band gap", "about": "These values are gathered from the members' own records, and the series may have further members that aren't given here. A pair of members is compared in the methods that have both. The methods disagree on it if two put it in opposite orders, each by more than any stated margin, and it's otherwise too close to tell if one is within that margin. Signs are counted likewise. A percentage is null where the mean size is within the margin. Agreement between methods doesn't show that they're right.", "quantities": [{"quantity": "the donor level, at which it stops being positive, in eV below the conduction-band bottom", "methods_and_checks": ["Each member is one guest atom in a supercell at one k-point, corrected for the cell's size, and usually by a larger cell in r²SCAN, which in narrow gaps has four. With VASP its structures were searched for in PBEsol and relaxed in r²SCAN, with rVV10 where that is named. The hybrids HSE06 and DD-RSH-CAM, in our DFT code, start mainly from those and from each other's, and r²SCAN's levels are set against HSE06's band edges, so the three aren't independent. Spin–orbit coupling is left out. Where an element has several sites, members may be on different ones. A value that isn't settled is left out, and the members' own records have further doubts. On 104 measured levels r²SCAN was 14% of the gap off on average, which passed our mark. It missed on 3d metals on a site and in Ge. On 105 measured levels HSE06 was 13% of the gap off on average, which passed our mark. It missed on 3d metals on a site, on interstitials and in Ge. On 98 measured levels DD-RSH-CAM was 16% of the gap off on average, which passed our mark. It missed on 3d metals on a site, on interstitials, in Ge, on single acceptors, on interstitial hydrogen and on 3d metals. The tests of the method as it's run here weren't blind: the calculation, and our rules for which values count, were refined after results on those cases had been seen, though nothing was fitted to them. In earlier blind tests against measurement, all three passed our mark on hydrogen and missed it on single donors, and r²SCAN passed it on 3d metals and missed it on single acceptors. A level in the gap is never negative, so the tally of signs says nothing here."], "members": [{"member": "GeSi3 (P-4m2)", "note": "None was found in each method."}, {"member": "GeSi (F-43m)", "note": "None was found in each method."}, {"member": "Si (Fd-3m)", "note": "None was found in each method."}, {"member": "SiC (F-43m)", "note": "None was found in each method."}, {"member": "SiC (P6_3mc)", "note": "None is counted, though there may be one, in r²SCAN and HSE06. It isn't settled in DD-RSH-CAM."}, {"member": "Si2CN4 (Aea2)", "note": "None is counted, though there may be one, in r²SCAN and HSE06.", "DD-RSH-CAM": 6.6}, {"member": "Si3N4 (P6_3/m)", "note": "None was found in r²SCAN and HSE06. None is counted, though there may be one, in DD-RSH-CAM."}, {"member": "ZrSiO4 (I4_1/amd)", "note": "It is (+3/0) in r²SCAN. It is (+3/−1) in HSE06 and DD-RSH-CAM. It rests on a trapped carrier's orbital in r²SCAN. In DD-RSH-CAM a state came from a start with a further trapped hole, which r²SCAN wasn't given. It was also given starting structures that our other runs suggested, which other members may have lacked.", "r²SCAN": 5.66, "HSE06": 5.49, "DD-RSH-CAM": 5.97}, {"member": "Si3N4 (P31c)", "note": "None is counted, though there may be one, in r²SCAN and HSE06.", "DD-RSH-CAM": 6.73}, {"member": "Si2ON2 (Cmc2_1)", "note": "None is counted, though there may be one, in r²SCAN.", "HSE06": 6.54, "DD-RSH-CAM": 7.04}, {"member": "HfSiO4 (I4_1/amd)", "note": "It is (+3/−1) in HSE06 and DD-RSH-CAM. It isn't settled in r²SCAN. In DD-RSH-CAM a state came from a start with a further trapped hole, which r²SCAN wasn't given. It was also given starting structures that our other runs suggested, which other members may have lacked.", "HSE06": 6.32, "DD-RSH-CAM": 6.85}, {"member": "SiO2 (P3_221)", "note": "It is (+3/0) in HSE06 and DD-RSH-CAM. It isn't settled in r²SCAN. It was also given starting structures that our other runs suggested, which other members may have lacked.", "HSE06": 6.99, "DD-RSH-CAM": 8.15}], "agreement": {"margin": 0.05, "all methods": {"on_each_member's_sign": {"agree": 4, "disagree": 0}, "on_each_pair's_order": {"agree": 6, "disagree": 0}}, "HSE06 against DD-RSH-CAM": {"on_each_member's_sign": {"agree": 4, "disagree": 0}, "on_each_pair's_order": {"agree": 6, "disagree": 0}, "mean_difference": -0.667, "mean_absolute_difference_as_percent_of_the_mean_size": 9.5, "mean_absolute_difference_in_changes_between_members_as_percent_of_their_mean_size": 30.8}}}, {"quantity": "the acceptor level, at which it turns negative, in eV above the valence-band top", "methods_and_checks": ["Each member is one guest atom in a supercell at one k-point, corrected for the cell's size, and usually by a larger cell in r²SCAN, which in narrow gaps has four. With VASP its structures were searched for in PBEsol and relaxed in r²SCAN, with rVV10 where that is named. The hybrids HSE06 and DD-RSH-CAM, in our DFT code, start mainly from those and from each other's, and r²SCAN's levels are set against HSE06's band edges, so the three aren't independent. Spin–orbit coupling is left out. Where an element has several sites, members may be on different ones. A value that isn't settled is left out, and the members' own records have further doubts. On 104 measured levels r²SCAN was 14% of the gap off on average, which passed our mark. It missed on 3d metals on a site and in Ge. On 105 measured levels HSE06 was 13% of the gap off on average, which passed our mark. It missed on 3d metals on a site, on interstitials and in Ge. On 98 measured levels DD-RSH-CAM was 16% of the gap off on average, which passed our mark. It missed on 3d metals on a site, on interstitials, in Ge, on single acceptors, on interstitial hydrogen and on 3d metals. The tests of the method as it's run here weren't blind: the calculation, and our rules for which values count, were refined after results on those cases had been seen, though nothing was fitted to them. In earlier blind tests against measurement, all three passed our mark on hydrogen and missed it on single donors, and r²SCAN passed it on 3d metals and missed it on single acceptors. A level in the gap is never negative, so the tally of signs says nothing here."], "members": [{"member": "GeSi3 (P-4m2)", "note": "A hydrogen-like model gives it in r²SCAN. A spread carrier makes it less sure in HSE06 and DD-RSH-CAM.", "r²SCAN": 0.03, "HSE06": 0.2, "DD-RSH-CAM": 0.24}, {"member": "GeSi (F-43m)", "note": "A hydrogen-like model gives it in r²SCAN. A spread carrier makes it less sure in HSE06 and DD-RSH-CAM.", "r²SCAN": 0.03}, {"member": "Si (Fd-3m)", "note": "It is probably shallower than is given in r²SCAN. A spread carrier makes it less sure in HSE06 and DD-RSH-CAM.", "HSE06": 0.2, "DD-RSH-CAM": 0.25}, {"member": "SiC (F-43m)", "note": "A hydrogen-like model gives it in each method.", "r²SCAN": 0.18, "HSE06": 0.18, "DD-RSH-CAM": 0.18}, {"member": "SiC (P6_3mc)", "note": "It rests on a trapped carrier's orbital in r²SCAN. A spread carrier makes it less sure in HSE06. It isn't settled in DD-RSH-CAM.", "r²SCAN": 0.24, "HSE06": 0.27}, {"member": "Si2CN4 (Aea2)", "note": "It rests on a trapped carrier's orbital in r²SCAN.", "r²SCAN": 1.35, "HSE06": 0.61, "DD-RSH-CAM": 1.54}, {"member": "Si3N4 (P6_3/m)", "r²SCAN": 0.87, "HSE06": 0.61, "DD-RSH-CAM": 1.32}, {"member": "ZrSiO4 (I4_1/amd)", "note": "It is (+3/−1) in HSE06 and DD-RSH-CAM. It rests on a trapped carrier's orbital in r²SCAN. In DD-RSH-CAM a state came from a start with a further trapped hole, which r²SCAN wasn't given. It was also given starting structures that our other runs suggested, which other members may have lacked.", "r²SCAN": 1.02, "HSE06": 0.97, "DD-RSH-CAM": 2.03}, {"member": "Si3N4 (P31c)", "note": "It rests on a trapped carrier's orbital in r²SCAN.", "r²SCAN": 1.12, "HSE06": 0.73, "DD-RSH-CAM": 1.4}, {"member": "Si2ON2 (Cmc2_1)", "note": "It rests on a trapped carrier's orbital in r²SCAN.", "r²SCAN": 1.42, "HSE06": 0.74, "DD-RSH-CAM": 1.83}, {"member": "HfSiO4 (I4_1/amd)", "note": "It is (+3/−1) in HSE06 and DD-RSH-CAM. It rests on a trapped carrier's orbital in r²SCAN. In DD-RSH-CAM a state came from a start with a further trapped hole, which r²SCAN wasn't given. It was also given starting structures that our other runs suggested, which other members may have lacked.", "r²SCAN": 1.17, "HSE06": 0.93, "DD-RSH-CAM": 2.04}, {"member": "SiO2 (P3_221)", "note": "It rests on a trapped carrier's orbital in r²SCAN. It was also given starting structures that our other runs suggested, which other members may have lacked.", "r²SCAN": 2.55, "HSE06": 1.34, "DD-RSH-CAM": 3.55}]}, {"quantity": "formation energy from the elements at 0 K, with the Fermi level in mid-gap, in eV", "methods_and_checks": ["The guest comes from its element at 0 K, and any atom that it replaces returns to its own, so no compound limits their chemical potentials. The Fermi level is in the middle of HSE06's gap, and each method has its own lowest charge there. The elements have r²SCAN's structures and magnetic orders in each method, but for weak moments and moves worth under 0.05 eV, and any change that r²SCAN found in a larger supercell is added in each. Unless it's noted otherwise, the r²SCAN and rev-vdW-DF2 values are VASP's, shifted by our DFT code's difference from it on single points in r²SCAN. The HSE06 value comes from the same code and supercells as its levels, with no dispersion forces. The rev-vdW-DF2 value comes from single points in VASP on r²SCAN's structures and spins, at each charge within 0.5 eV of the lowest in r²SCAN. HSE06's and rev-vdW-DF2's formation energies haven't been checked against measurements."], "members": [{"member": "GeSi3 (P-4m2)", "r²SCAN": 0.56, "HSE06": 0.57, "rev-vdW-DF2": 0.5}, {"member": "GeSi (F-43m)", "r²SCAN": 0.15}, {"member": "Si (Fd-3m)", "r²SCAN": 0.86, "HSE06": 0.82, "rev-vdW-DF2": 0.76}, {"member": "SiC (F-43m)", "r²SCAN": 1.34, "HSE06": 1.35, "rev-vdW-DF2": 1.33}, {"member": "SiC (P6_3mc)", "r²SCAN": 0.78, "HSE06": 0.79, "rev-vdW-DF2": 0.77}, {"member": "Si2CN4 (Aea2)", "r²SCAN": -0.36, "HSE06": -0.28, "rev-vdW-DF2": -0.39}, {"member": "Si3N4 (P6_3/m)", "r²SCAN": -0.6, "HSE06": -0.57, "rev-vdW-DF2": -0.58}, {"member": "ZrSiO4 (I4_1/amd)", "note": "In DD-RSH-CAM a state came from a start with a further trapped hole, which r²SCAN wasn't given. It was also given starting structures that our other runs suggested, which other members may have lacked.", "r²SCAN": 0.64, "HSE06": 0.69, "rev-vdW-DF2": 0.57}, {"member": "Si3N4 (P31c)", "r²SCAN": -0.57, "HSE06": -0.55, "rev-vdW-DF2": -0.55}, {"member": "Si2ON2 (Cmc2_1)", "r²SCAN": -0.29, "HSE06": -0.23, "rev-vdW-DF2": -0.37}, {"member": "HfSiO4 (I4_1/amd)", "note": "In DD-RSH-CAM a state came from a start with a further trapped hole, which r²SCAN wasn't given. It was also given starting structures that our other runs suggested, which other members may have lacked.", "r²SCAN": 0.3, "HSE06": 0.43, "rev-vdW-DF2": 0.32}, {"member": "SiO2 (P3_221)", "note": "It was also given starting structures that our other runs suggested, which other members may have lacked.", "r²SCAN": 0.64, "HSE06": 0.74, "rev-vdW-DF2": 0.46}]}]}